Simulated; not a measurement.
{"formula": "SrSnO3", "space_group": "Pnma", "property": "point defect", "of": {"defect": "N on O's site", "site": ["O", "8d", 0.2178, 0.5354, 0.7174]}, "method": {"name": "HSE06 supercell at one k-point, with the atoms held where r²SCAN left them after a search in PBEsol, and corrected for its size", "program": "VASP 6.6.1, with our DFT code for the band gap and the permittivities, and pydefect 0.10.1 for the correction", "known_error": "Only two deep acceptors' levels were checked, which were 0.06 and 0.13 eV deeper than measured."}, "notes": ["Charges from +1 to −1 were calculated, in a supercell of 80 atoms whose images lie 11.4 Å apart. There, at one mean-value k-point, away from Γ, VASP relaxed nine defect structures with PBEsol, and then, with r²SCAN, the best at each charge that the defect held. A relaxation stops, often at its first step in the second functional, once it is predicted to gain under 4 meV more in the first or 8 meV in the second, and that gain is counted. One that runs out of steps may have up to 50 meV left. The size correction (after Kumagai and Oba) uses a static permittivity of 14.5 to 17.0 by axis. Of two sites it is on the one that is lowest at a charge of −1, by 0.02 eV in PBEsol. Its other charges were started only there, and on another site its levels may differ.", "VASP then ran HSE06 on three of the defect's structures and on the perfect cell, with the atoms held. Those are the states that were stable in r²SCAN or might become so, and the hybrid hasn't tested any other charge. The valence-band top is the perfect cell's highest level, moved by r²SCAN's step from its k-point to the true top, and the gap of 3.5 eV is HSE06's by our DFT code. These values leave out spin–orbit coupling, which hardly changes the ground state's gap.", "Each charge's spin was chosen in PBEsol, at a k-point that splits degenerate levels, so a higher one may be the true one. Only the nearest neighbours are listed, so longer bonds may be left out.", "The remaining notes are on the crystal's structure and ground state.", "The gap in r²SCAN is typically 20 to 30% too narrow, by our tests."], "caution": "Some of these results are doubtful; see the notes after them.", "values": {"host_band_gap_eV": 3.53, "stable_charges": [1, 0, -1], "transition_levels": [{"charges": "+1/0", "above_valence_band_eV": 1.29, "below_conduction_band_eV": 2.24}, {"charges": "0/-1", "above_valence_band_eV": 2.35, "below_conduction_band_eV": 1.18}]}, "structure": {"cell": {"a": 5.73, "b": 8.087, "c": 5.721}, "sites": [["Sr", "4c", 0.0268, 0.25, 0.4944], ["Sn", "4a", 0, 0, 0], ["O", "4c", 0.4865, 0.25, 0.5673], ["O", "8d", 0.2178, 0.5354, 0.7174]], "relaxed_in": "r²SCAN", "starting_structure": "a measured one from the Crystallography Open Database"}, "ground_state": {"method": "r²SCAN", "program": "our DFT code", "energy_above_hull_meV_per_atom": 0, "magnetic_order": "none"}, "notes_on_the_results": {"notes": ["As the Fermi level rises through the gap, the defect's charge goes from +1 to 0, then −1. (+1/0) lies 1.29 eV above the valence-band top and 2.24 eV below the conduction-band bottom. (0/−1) lies 2.35 eV above the valence-band top and 1.18 eV below the conduction-band bottom.", "Counting from the valence-band top, the study from r²SCAN's energies, in the same gap, has (+1/0) at 1.37 eV; (0/−1) at 2.43 eV.", "At a charge of −1, it has 2 Sn at 2.01 Å and 3 Sr at 2.50 to 2.79 Å, where O had 2 Sn at 2.06 Å and 3 Sr at 2.54 to 2.86 Å. At a charge of 0, with one unpaired electron and 80% of the atoms' spin on one N, it has 2 Sn at 2.09 Å and 3 Sr at 2.63 to 2.85 Å, where O had 2 Sn at 2.06 Å and 3 Sr at 2.54 to 2.86 Å. At a charge of +1, with two unpaired electrons and 78% of the atoms' spin on one N, it has 2 Sn at 2.17 Å and 3 Sr at 2.80 to 2.93 Å, where O had 2 Sn at 2.06 Å and 3 Sr at 2.54 to 2.86 Å.", "HSE06 often makes so wide a gap too narrow, by a few tenths of an eV or, in the widest, by over 2 eV, so levels may lie further from one edge or both than is given, and one just inside the true gap may be missed."]}, "run_times": {"this_property": ["Our DFT code, r²SCAN single point (20 atoms, 36 k-points): 25 s on 4 vCPUs (Intel Xeon Platinum 8259CL).", "Our DFT code, HSE06 single point (20 atoms, 32 k-points): 49 s on 16 vCPUs (AMD EPYC).", "Our DFT code, r²SCAN single point with band energies (20 atoms, 64 k-points, bands at 4 k-points): 11 s on 16 vCPUs (AMD EPYC).", "Our DFT code, r²SCAN DFPT Γ-point phonons, permittivity and Born charges with their ground state (20 atoms, 72 k-points, further k-points of its own for the field's response): 73 s on 16 vCPUs (Intel Xeon).", "pydefect, finite-size charge corrections, 10 runs: 2 s each on 4 vCPUs, summing to 20 s.", "Its runs, timed or not, include those on the perfect crystal, and the semilocal search for the defect's structures."]}}